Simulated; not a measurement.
{"material": "amorphous SiO₂/largely crystalline HfO₂ with an oxide layer of 75% Zr and 25% Al", "family": "dipole layers between amorphous silica and largely crystalline hafnia", "design": {"dopant": "Zr", "codopant": "Al", "share": 25}, "added_cations_1e14_per_cm2": {"Al": 1.81, "Zr": 5.44}, "method": "Learned potentials made this structure. NEP89 quenched the two films, and PET-MAD relaxed them, and then, with every mass set to 25 u, melted the middle of the stack at 5000 K, held it at 3200 K for 4.5 ps, cooled it to 1400 K in 9 ps and then to 100 K, and relaxed it. r²SCAN at 500 eV (PAW, Γ point, dipole correction) then relaxed it for up to 12 steps, towards 0.12 eV/Å. Atoms tagged 0 stayed where the potentials put them, and those tagged 2 moved as one body. The undoped stacks' and crystalline oxides' values were calculated beforehand in the DFT code, with the same PAW files. A threshold shift is the vacuum step of a blank, which is the same stack with a layer of HfO₂, less this stack's.", "check_against_measurements": "This method missed its check: for six elements, differences between mean shifts were 0.32 V off, where 0.25 was allowed and predicting no change gives 0.44. That supports a large change's direction, and not its size. The other quantities are unchecked. Measured with Al alone, in other stacks: +40 mV for each 10¹⁴/cm² (Suarez-Segovia et al., IEEE Electron Device Letters), and +0.12 V for 0.56 nm of its oxide (Zheng et al., IEEE Transactions on Electron Devices, 2022). No measured shift was compared for Zr.", "limits": "There is no silicon channel, gate metal or fixed charge, and the layer was put at the interface by hand. The potentials have no explicit long-range electrostatics. PET-MAD's energies favour large dipoles more than r²SCAN's do, so it probably exaggerates differences between layers. The slab's free faces can set its gap. The melt's height is fixed by an assumed volume for each oxide, which the added thickness mostly repeats.", "note": "This is one small glass. Its step scatters from glass to glass by 0.6 to 1.2 V, depending on the layer, so only the mean of many is a prediction. A state's shares are as the DFT code divides it among the atoms, and another division would give other shares.", "zero_of_the_shifts": "The blank only adds HfO₂ to HfO₂, which should shift nothing, yet its vacuum step lies 0.26 ± 0.05 V from that of the stack with no layer, for an unknown cause. So the zero of these shifts is unsure by about that much, and those from the blank were mostly more negative than the measured ones. This layer's mean shift is negative from the blank and positive from the stack with no layer, so the calculation doesn't show which way it moves a threshold.", "threshold_shift_of_all_cells_V": {"mean": -0.049, "standard_error": 0.066, "cells": 128, "mean_from_the_stack_with_no_layer": 0.216}, "r2SCAN": {"vacuum_step_hafnia_less_silica_eV": -1.801, "slab_gap_eV": 4.103, "highest_filled_state_shares": {"Si": 0.0, "O": 0.95, "Hf": 0.05, "Zr": 0.01, "Al": 0.0}, "lowest_empty_state_shares": {"Si": 0.0, "O": 0.38, "Hf": 0.6, "Zr": 0.01, "Al": 0.0}, "threshold_shift_V": 0.293, "largest_force_left_eV_per_angstrom": 0.102, "dopants": {"Al": {"effective_coordination_number": 4.96, "oxygen_bond_angstrom": 1.838, "share_of_its_oxygens_on_Si": 0.0, "share_of_its_oxygens_on_Hf": 0.9}, "Zr": {"effective_coordination_number": 4.99, "oxygen_bond_angstrom": 2.06, "share_of_its_oxygens_on_Si": 0.3, "share_of_its_oxygens_on_Hf": 0.67}}, "Si_O_Si_bridges": 43, "oxygens_on_one_Si": 10, "O_O_bonds": 0}, "structure_from_the_learned_potentials": {"cell_angstrom": [10.5, 10.5, 29.0], "elements": "Si O O O O O O Si O Si O O Si O Si Si O O O O O O O Si O Si Si Si O Si O O Si O Si O O O Si Si O O O O O O Si Si O O O O O O Si Si O O O O O Si Si O O O O Si O Si O Si O Hf Hf O Hf Hf Hf O O Hf Hf O O Hf Hf O Hf O O O O O O O Hf O Hf Hf O O O Hf O O O O O O Hf O O Hf O O O Hf O O O Hf O O O Hf O Hf O O O O O O O Hf Hf O Hf Hf O O O O Zr Al O O O O O O O O O Al O O Zr Zr O Zr O O O Zr Zr", "tags": "00010101010100010110011010101001110000010110100111100011001011001011111012222121222122121121212221111221221122111111122222211221112121211221211111111111111111111111111", "positions_angstrom": [[4.192, 7.309, 6.26], [10.113, 2.678, 6.936], [5.676, 0.878, 5.138], [3.903, 3.485, 14.179], [7.445, 2.252, 6.644], [4.63, 4.724, 11.995], [2.158, 2.069, 6.415], [4.828, 8.857, 11.861], [2.629, 6.923, 6.032], [2.312, 3.644, 14.557], [1.363, 6.406, 8.361], [2.447, 5.683, 10.658], [7.486, 5.762, 8.594], [6.693, 7.176, 8.481], [5.198, 10.013, 5.957], [8.481, 0.292, 9.805], [8.448, 8.192, 6.394], [7.762, 5.432, 10.154], [5.92, 8.117, 12.828], [10.499, 6.681, 5.993], [5.989, 3.708, 5.27], [3.713, 3.351, 10.066], [0.897, 7.943, 10.457], [3.377, 1.341, 7.21], [2.339, 0.894, 13.043], [1.363, 6.176, 6.733], [1.27, 1.988, 12.472], [5.959, 2.256, 6.02], [7.407, 0.267, 13.389], [1.162, 3.162, 7.096], [6.44, 9.789, 6.978], [8.939, 7.653, 11.316], [1.148, 6.386, 9.98], [9.723, 10.155, 10.667], [8.837, 1.728, 7.241], [5.156, 6.067, 5.901], [8.263, 9.516, 8.797], [6.666, 4.734, 7.64], [5.213, 7.354, 9.098], [7.79, 5.087, 14.059], [4.788, 8.552, 5.354], [5.143, 10.449, 11.971], [4.817, 5.845, 9.64], [4.737, 2.256, 7.12], [7.319, 0.776, 10.823], [1.644, 3.34, 8.652], [6.424, 5.077, 6.046], [6.453, 0.866, 12.211], [5.866, 2.363, 12.566], [1.55, 3.46, 13.115], [5.061, 7.233, 15.663], [8.926, 6.031, 7.911], [8.643, 1.626, 8.848], [3.774, 10.405, 6.626], [5.125, 3.697, 13.149], [8.891, 6.02, 11.179], [4.245, 7.67, 7.858], [7.83, 5.786, 5.546], [5.063, 8.397, 10.308], [1.404, 4.589, 6.41], [8.536, 8.904, 15.075], [10.199, 8.71, 11.261], [8.938, 6.659, 6.4], [8.978, 0.225, 6.628], [10.272, 1.492, 12.797], [2.813, 1.052, 8.708], [10.345, 5.583, 10.586], [2.47, 2.384, 9.642], [1.539, 1.998, 10.876], [3.88, 4.905, 10.57], [8.462, 5.447, 12.64], [8.029, 9.513, 7.186], [4.147, 1.304, 19.859], [9.647, 1.462, 23.435], [4.399, 9.296, 22.334], [0.901, 7.856, 23.859], [6.148, 1.46, 23.436], [3.378, 6.294, 19.607], [9.647, 6.712, 23.434], [5.415, 6.202, 18.534], [2.649, 8.179, 22.042], [7.897, 9.298, 22.337], [2.649, 6.708, 23.431], [4.712, 4.103, 16.89], [0.895, 5.416, 23.801], [0.898, 4.045, 22.333], [9.814, 2.898, 19.649], [7.893, 5.418, 23.808], [0.701, 1.236, 16.54], [0.495, 10.3, 18.027], [7.899, 2.61, 23.861], [9.376, 1.454, 15.546], [6.149, 2.931, 22.046], [2.817, 9.392, 18.382], [7.9, 7.86, 23.862], [4.398, 7.857, 23.86], [7.897, 4.048, 22.336], [1.849, 2.432, 15.504], [9.54, 10.246, 19.572], [6.2, 1.007, 19.854], [7.714, 9.397, 20.265], [2.648, 2.928, 22.041], [4.396, 2.607, 23.86], [4.044, 8.699, 16.83], [7.893, 0.169, 23.81], [9.636, 0.209, 21.85], [4.416, 4.467, 20.162], [8.468, 9.966, 17.605], [0.901, 2.607, 23.859], [2.644, 0.204, 21.849], [2.288, 0.488, 19.572], [10.064, 5.563, 17.924], [1.408, 6.924, 19.474], [5.906, 5.652, 16.597], [7.188, 7.6, 17.412], [2.37, 1.797, 18.005], [8.261, 1.397, 19.657], [0.899, 9.295, 22.333], [9.647, 8.183, 22.046], [6.144, 0.208, 21.85], [0.895, 0.166, 23.803], [4.398, 4.046, 22.333], [2.645, 5.454, 21.848], [0.505, 1.418, 20.063], [8.204, 4.036, 20.264], [6.148, 6.709, 23.435], [6.142, 5.457, 21.848], [6.487, 7.992, 19.354], [2.53, 4.684, 18.439], [0.95, 9.43, 20.261], [4.399, 0.166, 23.805], [9.732, 8.159, 18.976], [6.149, 8.182, 22.046], [4.569, 7.923, 20.111], [9.636, 5.458, 21.849], [6.486, 4.744, 19.541], [1.472, 5.844, 17.109], [9.648, 2.933, 22.046], [2.648, 1.459, 23.433], [9.88, 6.184, 19.784], [4.398, 5.415, 23.804], [3.051, 9.244, 15.351], [9.998, 2.657, 17.668], [0.522, 4.352, 20.24], [8.305, 2.97, 16.536], [6.859, 10.493, 17.035], [5.867, 10.018, 18.492], [6.875, 1.68, 16.72], [0.647, 10.276, 15.104], [3.337, 8.615, 12.41], [7.354, 4.576, 17.579], [3.169, 6.973, 17.558], [0.179, 9.099, 12.785], [5.969, 2.821, 19.072], [8.652, 4.045, 14.899], [1.134, 8.544, 18.557], [6.248, 4.509, 14.03], [0.674, 7.749, 16.891], [6.586, 8.278, 14.655], [3.868, 3.15, 18.419], [7.755, 6.522, 19.881], [2.068, 9.585, 13.654], [7.502, 6.374, 15.048], [5.787, 9.662, 15.917], [1.906, 5.016, 15.355], [9.405, 0.17, 13.996], [9.085, 8.158, 16.923]]}, "structure_after_r2SCAN": {"cell_angstrom": [10.5, 10.5, 29.0], "elements": "Si O O O O O O Si O Si O O Si O Si Si O O O O O O O Si O Si Si Si O Si O O Si O Si O O O Si Si O O O O O O Si Si O O O O O O Si Si O O O O O Si Si O O O O Si O Si O Si O Hf Hf O Hf Hf Hf O O Hf Hf O O Hf Hf O Hf O O O O O O O Hf O Hf Hf O O O Hf O O O O O O Hf O O Hf O O O Hf O O O Hf O O O Hf O Hf O O O O O O O Hf Hf O Hf Hf O O O O Zr Al O O O O O O O O O Al O O Zr Zr O Zr O O O Zr Zr", "tags": "00010101010100010110011010101001110000010110100111100011001011001011111012222121222122121121212221111221221122111111122222211221112121211221211111111111111111111111111", "positions_angstrom": [[4.192, 7.309, 6.26], [10.113, 2.678, 6.936], [5.676, 0.878, 5.138], [4.136, 3.351, 14.142], [7.445, 2.252, 6.644], [4.741, 4.626, 11.95], [2.158, 2.069, 6.415], [4.986, 8.778, 11.859], [2.629, 6.923, 6.032], [2.555, 3.505, 14.496], [1.363, 6.406, 8.361], [2.507, 5.625, 10.664], [7.486, 5.762, 8.594], [6.693, 7.176, 8.481], [5.198, 10.013, 5.957], [8.554, 0.272, 9.791], [8.448, 8.192, 6.394], [7.792, 5.43, 10.147], [6.133, 8.022, 12.742], [10.499, 6.681, 5.993], [5.989, 3.708, 5.27], [3.762, 3.326, 10.013], [1.016, 7.905, 10.448], [3.377, 1.341, 7.21], [2.446, 0.778, 12.938], [1.363, 6.176, 6.733], [1.387, 1.916, 12.436], [5.959, 2.256, 6.02], [7.558, 0.123, 13.411], [1.162, 3.162, 7.096], [6.44, 9.789, 6.978], [9.044, 7.627, 11.266], [1.228, 6.345, 9.97], [9.849, 10.125, 10.577], [8.837, 1.728, 7.241], [5.156, 6.067, 5.901], [8.263, 9.516, 8.797], [6.666, 4.734, 7.64], [5.213, 7.354, 9.098], [7.999, 4.971, 13.965], [4.788, 8.552, 5.354], [5.27, 10.37, 12.053], [4.849, 5.847, 9.65], [4.737, 2.256, 7.12], [7.44, 0.695, 10.871], [1.644, 3.34, 8.652], [6.424, 5.077, 6.046], [6.595, 0.771, 12.254], [6.072, 2.289, 12.562], [1.758, 3.369, 13.076], [5.402, 7.13, 15.544], [8.926, 6.031, 7.911], [8.643, 1.626, 8.848], [3.774, 10.405, 6.626], [5.314, 3.629, 13.091], [8.98, 5.993, 11.112], [4.245, 7.67, 7.858], [7.83, 5.786, 5.546], [5.127, 8.428, 10.277], [1.404, 4.589, 6.41], [8.826, 8.786, 14.982], [10.304, 8.685, 11.199], [8.938, 6.659, 6.4], [8.978, 0.225, 6.628], [10.384, 1.463, 12.779], [2.813, 1.052, 8.708], [10.415, 5.539, 10.512], [2.493, 2.387, 9.619], [1.566, 1.985, 10.84], [3.945, 4.858, 10.558], [8.671, 5.356, 12.563], [8.029, 9.513, 7.186], [4.598, 1.16, 19.777], [10.129, 1.264, 23.337], [4.881, 9.097, 22.236], [1.382, 7.658, 23.76], [6.63, 1.262, 23.337], [3.84, 6.145, 19.502], [10.129, 6.513, 23.336], [5.846, 6.1, 18.471], [3.131, 7.98, 21.943], [8.379, 9.1, 22.239], [3.13, 6.51, 23.333], [5.14, 3.99, 16.806], [1.376, 5.217, 23.702], [1.38, 3.846, 22.234], [10.278, 2.74, 19.56], [8.375, 5.22, 23.709], [1.008, 1.08, 16.474], [0.914, 10.114, 17.923], [8.381, 2.412, 23.763], [9.67, 1.336, 15.494], [6.63, 2.732, 21.948], [3.237, 9.222, 18.282], [8.381, 7.661, 23.764], [4.879, 7.658, 23.762], [8.378, 3.85, 22.237], [2.117, 2.264, 15.411], [9.99, 10.086, 19.506], [6.65, 0.902, 19.795], [8.22, 9.193, 20.191], [3.13, 2.73, 21.942], [4.878, 2.409, 23.762], [4.368, 8.569, 16.668], [8.375, -0.029, 23.712], [10.118, 0.011, 21.752], [4.888, 4.329, 20.059], [8.885, 9.862, 17.515], [1.382, 2.408, 23.761], [3.125, 0.006, 21.751], [2.75, 0.328, 19.462], [10.498, 5.317, 17.896], [1.85, 6.753, 19.356], [6.274, 5.576, 16.513], [7.608, 7.509, 17.314], [2.814, 1.628, 17.895], [8.714, 1.241, 19.629], [1.38, 9.096, 22.235], [10.128, 7.985, 21.948], [6.625, 0.01, 21.752], [1.376, -0.032, 23.704], [4.88, 3.848, 22.235], [3.126, 5.256, 21.75], [0.964, 1.242, 19.945], [8.671, 3.893, 20.158], [6.63, 6.51, 23.336], [6.624, 5.259, 21.75], [6.927, 7.863, 19.267], [2.99, 4.52, 18.37], [1.409, 9.252, 20.163], [4.88, -0.033, 23.707], [10.174, 7.995, 18.865], [6.631, 7.983, 21.948], [5.009, 7.807, 20.054], [10.117, 5.26, 21.751], [6.949, 4.612, 19.428], [1.866, 5.674, 17.081], [10.129, 2.734, 21.948], [3.13, 1.261, 23.334], [10.308, 6.022, 19.707], [4.879, 5.216, 23.706], [3.331, 9.179, 15.247], [10.346, 2.493, 17.583], [1.003, 4.162, 20.162], [8.614, 2.833, 16.471], [7.241, 10.334, 16.978], [6.35, 9.886, 18.482], [7.212, 1.523, 16.685], [0.847, 10.107, 15.049], [3.511, 8.466, 12.409], [7.744, 4.495, 17.47], [3.598, 6.8, 17.446], [0.297, 9.071, 12.716], [6.427, 2.69, 18.975], [8.803, 3.856, 14.771], [1.552, 8.377, 18.464], [6.434, 4.49, 13.92], [1.07, 7.563, 16.797], [6.892, 8.188, 14.539], [4.32, 2.993, 18.316], [8.204, 6.376, 19.772], [2.238, 9.475, 13.592], [7.8, 6.264, 14.956], [6.122, 9.534, 15.881], [2.182, 4.864, 15.308], [9.592, 0.078, 13.944], [9.508, 8.086, 16.81]]}, "run_times": ["melt and quench of 2 cells with the learned potential PET-MAD, 64 runs (167 atoms): 2,811 to 7,148 s each on 4 vCPUs (AMD EPYC, Intel Xeon).", "r²SCAN relaxation, 128 runs (167 atoms): 130 to 963 s each on 16 vCPUs (AMD EPYC, Intel Xeon).", "HSE06 single point, 4 runs (167 atoms): 444 to 1,041 s each on 16 vCPUs (AMD EPYC, Intel Xeon)."]}